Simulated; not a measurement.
{"formula": "Zr3Mn8Al", "space_group": "Cm", "property": "magnetic moments under pressure", "method": {"name": "r²SCAN, from cells of slightly less and more volume with the shape and atoms relaxed, at 0 K", "program": "dft", "known_error": "In our tests of r²SCAN on three strongly magnetic metals, the net moment's fall with pressure was within 12% of the measured one in two of them, but three times too small in YFe₂, and in 29 crystals whose d ln m/d ln V was 1 or more, another meta-GGA found no magnetic order in half, and typically differed by a factor of two in the rest."}, "notes": ["r²SCAN can give V, Cr or Mn moments that are too large, or that the real metal lacks, and may then make it far too soft. In one test, on ten metals in which a third or more of the atoms were of those elements and had at least 1 μB, three bulk moduli were 24 to 43% below the measured ones, and the rest within 18%.", "The remaining notes are on the crystal's structure and ground state.", "A non-collinear magnetic order, of which none was calculated, may be lower.", "r²SCAN can give a metal moments that are too large, or that the real one lacks, and can choose the wrong order.", "r²SCAN's large moments on Mn made several metals' volumes over 5% too large in our tests."], "caution": "The crystal's structure or ground state is in some doubt; see the notes after the results.", "values": {"log_moment_slope_with_log_volume": 1.41, "hydrostatic_bulk_modulus_GPa": 70.9}, "structure": {"cell": {"a": 8.71, "b": 5.254, "c": 8.814, "beta": 108.04}, "sites": [["Zr", "2a", 0, 0, 0], ["Zr", "2a", 0.1223, 0, 0.3751], ["Zr", "2a", 0.5002, 0, 0.5078], ["Mn", "2a", 0.0406, 0, 0.687], ["Mn", "2a", 0.3136, 0, 0.9337], ["Mn", "2a", 0.5468, 0, 0.1841], ["Mn", "2a", 0.8056, 0, 0.4355], ["Mn", "4b", 0.2943, 0.2506, 0.6946], ["Mn", "4b", 0.2982, 0.2511, 0.1865], ["Al", "2a", 0.631, 0, 0.8872]], "relaxed_in": "r²SCAN", "starting_structure": "a calculated one from the Alexandria database"}, "ground_state": {"method": "r²SCAN", "program": "dft", "energy_above_hull_meV_per_atom": 63, "magnetic_order": "ferrimagnetic", "kind_of_order_is_decided_in_this_method": false}, "notes_on_the_results": {"notes": ["With 2% less and more volume (steps of 0.02 in ln V), and the shape and atoms relaxed, in the same magnetic order, the pressure changes by +1.44 and −1.39 GPa, which is a bulk modulus of 70.9 GPa. Each 1% of volume changes a by 0.35%, b by 0.32% and c by 0.33%, and the angles too.", "The integral of the spin density's size, which is 2.44 μB per atom, changes by −2.93% when squeezed and by +2.72% when stretched, so d ln m/d ln V is 1.41. The net moment changes by −0.008 and +0.013 μB per formula unit.", "The remaining notes are on the crystal's structure and ground state.", "The crystal's relaxation began in space group R3m with 12 atoms in the primitive cell, and didn't keep that symmetry.", "Another structure of this formula, one from the Materials Project in space group P3m1, lies 25 meV per atom below the crystal.", "The magnetic order is undecided, since the lowest states are too close to rank with confidence.", "Against the structure on which the magnetic orders were first compared, the lowest one's relaxation strains the crystal by up to 4.3% and shifts atoms by up to 0.13 Å."]}, "run_times": {"this_property": ["r²SCAN relaxation in a fixed cell, 7 runs (12 atoms, 500 k-points, spin-polarised): from 69 s (4 steps) to 7.4 min (6 steps) on 16 vCPUs, summing to 27 min."]}}